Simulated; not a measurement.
{"material": "amorphous Zn₇₅In₂₅ oxide", "family": "amorphous oxide semiconductors", "design": {"base": "Zn", "second": "In", "second_percent": 25, "third": null, "third_percent": 0, "fourth": null, "fourth_percent": 0}, "nominal_atomic_percent": {"In": 11.76, "O": 52.94, "Zn": 35.29}, "method": "The learned potential PET-MAD-S 1.6 cooled 6 melts of about 102 atoms (starting temperature 2700 to 3300 K) at 59 to 72 K/ps, with its pressure corrected to DFT's, to 45% of their starting temperature, and then to 300 K in a few ps. r²SCAN+rVV10 then relaxed each glass's atoms and volume at 0 K. Springs kept the hot anions from pairing. So fast a quench leaves more disorder than a real glass has, and the composition may really crystallise or unmix. VASP then calculated the cells in r²SCAN+rVV10 at one k-point, without spin. A cell counts as relaxed if no force is over 0.15 eV/Å. A learned potential proposes how the ions follow a strain or a field, and directions in which it slides are pinned. That can leave one cell's modulus a fifth too high. The moduli are Voigt's averages, an upper bound. Neighbours are counted within 1.32 times the cation's usual distance to its three nearest anions, and their means are over the cations. The mean bond length averages each kind of bond's median. The formation energy is from the elements' crystals and molecules, whose runs had their own cutoff and k-meshes, with no correction. The electrons' responses are plain r²SCAN's. ε∞ is from our DFT code, by perturbation theory on a 3×3×3 mesh, with the cells as VASP had relaxed them. The ions' part of κ is VASP's, with Born charges from a finite field at one k-point. The spectrum is VASP's, of independent electrons on a 3×3×3 mesh, with the empty bands raised by HSE06's shift. Tauc's line is fitted where α is 30,000 to 200,000 per cm, and no gap is given where it ends well below the cells' lowest transitions. The index is at 633 nm, from our DFT code's ε∞, with that spectrum's dispersion.", "check_against_measurements": {"summary": "Against measurements on dense films and bulk glasses of oxides and oxynitrides, this method's mean error, and its root-mean-square error in a change, were: density 1% low and 5% (45 cases); Young's modulus 18% low and 21% (29 cases); index 1% high and 3% (34 cases); dielectric constant κ 3% low and 37% (76 cases); Tauc gap 13% low and 23% (31 cases, and 1 with no value). Over amorphous materials of all sorts, they were 1% high and 2% for 50 bond lengths, and 1% high and 13% for 53 coordination numbers. No formation energy or thermal conductivity was compared. Those cases had ε∞ from VASP's finite field at one k-point, so the index and κ with our DFT code's ε∞ haven't been compared with measurements.", "properties": {"density": {"bar": "met", "least_change_taken_as_resolved": "12%"}, "Young's modulus": {"bar": "missed, with an error in a change of 21% (23% among films), against a bar of 11% and 64% for predicting no change", "least_change_taken_as_resolved": "26%"}, "refractive index": {"bar": "missed, with an error in a change of 4.1% among films, against a bar of 3.5% and 19% for predicting no change", "least_change_taken_as_resolved": "7%"}, "dielectric constant κ": {"bar": "missed, with an error in a change of 37% (45% among films), against a bar of 15% and 90% for predicting no change", "least_change_taken_as_resolved": "57%"}, "mean bond length": {"bar": "missed, with an error in a change of 2.7% among films, against a bar of 2% and 22% for predicting no change", "least_change_taken_as_resolved": "4%"}, "mean coordination number": {"bar": "missed, with an error in a change of 13% (15% among films), against a bar of 10% and 69% for predicting no change", "least_change_taken_as_resolved": "17%"}}}, "density_g_per_cm3": {"mean": 5.979, "standard_error": 0.021, "cells": 6}, "youngs_modulus_gpa": {"mean": 98.736, "standard_error": 1.789, "cells": 6}, "refractive_index": {"mean": 2.219, "standard_error": 0.006, "cells": 4}, "static_dielectric_constant": {"mean": 13.38, "standard_error": 0.529, "cells": 4}, "mean_coordination": {"mean": 4.448, "standard_error": 0.034, "cells": 6}, "mean_bond_length_angstrom": {"mean": 2.035, "standard_error": 0.003, "cells": 6}, "formation_energy_ev_per_atom": {"mean": -1.598, "standard_error": 0.003, "cells": 6}, "reuss_lower_bound_on_youngs_modulus_gpa": 93.19, "neighbours": {"In": {"O": {"number": 5.431, "median_distance_angstrom": 2.161}}, "O": {"In": {"number": 1.207, "median_distance_angstrom": 2.161}, "Zn": {"number": 2.747, "median_distance_angstrom": 1.98}}, "Zn": {"O": {"number": 4.12, "median_distance_angstrom": 1.98}}}, "notes_on_the_results": {"remarks": ["HSE06's highest filled and lowest empty levels at Γ, which may be a defect's, lie 1.97, 2.21, 1.95, 2.02 eV apart in the cells. It puts the six levels on each side of the gap 1.21 eV further apart, on average, than r²SCAN does.", "No Tauc gap is given, since the fitted line ends below the cells' lowest transitions.", "The cells' own indices are 2.207, 2.212, 2.227, 2.232, and those cells' mean density is 5.961 g/cm³.", "These cells' mean spectrum absorbs at the index's wavelength (α is about 2,000 cm⁻¹), so that figure is the real part."]}, "run_times": ["r²SCAN response to a field in our DFT code, 4 runs (102 atoms): 30 to 40 s each on one H100."]}